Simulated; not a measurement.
{"formula": "SrPdBr5", "space_group": "C2/c", "property": "orbital make-up of the electronic states", "method": {"name": "r²SCAN+rVV10, with Löwdin's projections of the states", "program": "our DFT code", "known_error": "In our tests on 61 crystals, our DFT code and VASP agreed within 0.05 eV on a centre and 1 point on a share nine times in ten, but another choice of orbitals often changes a share by 10 to 60% of itself, and typically moves a centre by 0.1 eV, or by 0.3 for an early metal's d and 0.7 for a metal's p."}, "notes": ["Our DFT code projects the states on free atoms' orbitals, made orthogonal by Löwdin's method, and our own script averages over energy, so counts and shares are approximate.", "A shell's centre is the mean energy of the middle 80% of its filled states, over all its element's atoms, and its marks are the means around their 10% and 90% points. Its count includes its share of the bonds, so a formally empty shell has one too.", "Energies are from the valence-band top, and states are counted down to −12 eV, or −17 for Br 4p. A shell may have gaps between its marks, so its centre is a mean and needn't be a level. Weight in a distant band can pull a mark far out, and the centre too.", "The shares of the highest filled and the lowest empty state are means over any states that are degenerate with them. Those within 0.3 eV can differ, since a flatter band nearby can outweigh that state.", "The rest of the states lies in shells that aren't named, such as most elements' outer s, or in no orbital, as between the atoms. Most metals' empty p shells aren't projected on, so their neighbours' counts and shares take in part of that weight.", "The empty d shell of Sr is projected on for the shares, and not for the counts.", "The d shell of Sr is wide enough to take in part of the neighbours' states, so its weight in the filled states can be too high.", "These states are calculated without spin–orbit coupling, which would split Br 4p.", "The remaining notes are on the crystal's structure and ground state.", "r²SCAN+rVV10 can choose the wrong magnetic order, or give one to a crystal that really has none."], "caution": "The crystal's structure or ground state is in some doubt; see the notes after the results.", "values": {"filled_shells": {"Pd 4d": {"electrons_per_atom": 8.7, "centre_eV": -3.38, "lower_mark_eV": -4.9, "upper_mark_eV": -1.3}, "Br 4p": {"electrons_per_atom": 5.4, "centre_eV": -2.57, "lower_mark_eV": -4.6, "upper_mark_eV": -1.2}}, "shares_within_0.3_eV_of_the_valence_band_top_percent": {"Br 4p": 59, "Pd 4d": 36, "Sr 4d": 1, "the rest": 4}, "shares_within_0.3_eV_of_the_conduction_band_bottom_percent": {"Br 4p": 58, "Pd 4d": 38, "Sr 4d": 1, "the rest": 4}, "shares_of_the_highest_filled_state_percent": {"Br 4p": 58, "Pd 4d": 38, "Sr 4d": 1, "the rest": 4}, "shares_of_the_lowest_empty_state_percent": {"Br 4p": 54, "Pd 4d": 41, "the rest": 5}}, "structure": {"cell": {"a": 9.239, "b": 10.163, "c": 9.907, "beta": 111.77}, "sites": [["Sr", "4e", 0, 0.0679, 0.25], ["Pd", "4c", 0.25, 0.25, 0], ["Br", "4e", 0, 0.7675, 0.25], ["Br", "8f", 0.0693, 0.3218, 0.1158], ["Br", "8f", 0.2191, 0.0171, 0.0636]], "relaxed_in": "r²SCAN+rVV10", "starting_structure": "a calculated one from the Alexandria database"}, "ground_state": {"method": "r²SCAN+rVV10", "program": "our DFT code", "energy_above_hull_meV_per_atom": 40, "magnetic_order": "antiferromagnetic"}, "notes_on_the_results": {"notes": ["The remaining notes are on the crystal's structure and ground state.", "In r²SCAN+rVV10, a gap as narrow as this crystal's is often half the real one, or less."]}, "run_times": {"this_property": ["Our DFT code, r²SCAN+rVV10 single point with density of states, 6 runs (28 atoms, 252-point k-mesh for the density of states, spin-polarised): from 3.1 min (48 k-points) to 7.5 min (100 k-points) on 16 vCPUs (Intel Xeon), summing to 30 min.", "Of these, the runs added for the analysis of the shells (methods run: r²SCAN+rVV10) used 4.7 vCPU-hours.", "Of these, the runs added for the analysis of the band edges (methods run: r²SCAN+rVV10) used 3.4 vCPU-hours.", "A calculation may also rest on runs that weren't added for it."]}}